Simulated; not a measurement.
{"formula": "ScZr2Pt9", "space_group": "P4/mmm", "property": "orbital make-up of the electronic states", "method": {"name": "r²SCAN, with Löwdin's projections of the states", "program": "our DFT code", "known_error": "In our tests on 61 crystals, our DFT code and VASP agreed within 0.05 eV on a centre and 1 point on a share nine times in ten, but another choice of orbitals often changes a share by 10 to 60% of itself, and typically moves a centre by 0.1 eV, or by 0.3 for an early metal's d and 0.7 for a metal's p."}, "notes": ["Our DFT code projects the states on free atoms' orbitals, made orthogonal by Löwdin's method, and our own script averages over energy, so counts and shares are approximate.", "A shell's centre is the mean energy of the middle 80% of its filled states, over all its element's atoms, and its marks are the means around their 10% and 90% points. Its count includes its share of the bonds, so a formally empty shell has one too.", "Energies are from the Fermi level, and states are counted down to −12 eV, or −17 for Sc 3d and Zr 4d. A shell may have gaps between its marks, so its centre is a mean and needn't be a level. Weight in a distant band can pull a mark far out, and the centre too.", "Densities of states are of both spins, and are converged to about 5%, except beside narrow peaks and in dips. Those at the Fermi level are averaged over about 0.1 eV, so beside a steep edge they take in its tail.", "The rest of the states lies in shells that aren't named, such as most elements' outer s, or in no orbital, as between the atoms. Most metals' empty p shells aren't projected on, so their neighbours' counts and shares take in part of that weight.", "The d shell of Sc is wide enough to take in part of the neighbours' states, so its weight in the filled states and at the Fermi level can be too high.", "These states are calculated without spin–orbit coupling, which would split Pt 5d."], "values": {"filled_shells": {"Sc 3d": {"electrons_per_atom": 1.8, "centre_eV": -3.25, "lower_mark_eV": -5.9, "upper_mark_eV": -0.9}, "Zr 4d": {"electrons_per_atom": 2.9, "centre_eV": -3.83, "lower_mark_eV": -6.3, "upper_mark_eV": -1.1}, "Pt 5d": {"electrons_per_atom": 9.0, "centre_eV": -3.58, "lower_mark_eV": -5.8, "upper_mark_eV": -1.3}}, "states_at_the_fermi_level_per_eV_per_atom": 0.3, "mean_states_per_eV_per_atom_in_ranges_from_the_fermi_level": {"−1.5 to 0 eV": 0.71, "−0.3 to 0 eV": 0.49, "0 to 0.3 eV": 0.2, "0 to 1.5 eV": 0.27}, "shares_at_the_fermi_level_percent": {"Pt 5d": 85, "Zr 4d": 4, "Sc 3d": 1, "the rest": 9}, "states_at_the_fermi_level_per_eV_per_atom_of_its_element": {"Sc 3d": 0.049, "Zr 4d": 0.079, "Pt 5d": 0.34}}, "structure": {"cell": {"a": 4.008, "c": 12.017}, "sites": [["Sc", "1a", 0, 0, 0], ["Zr", "2g", 0, 0, 0.3303], ["Pt", "1c", 0.5, 0.5, 0], ["Pt", "2e", 0, 0.5, 0.5], ["Pt", "2h", 0.5, 0.5, 0.3333], ["Pt", "4i", 0, 0.5, 0.1663]], "relaxed_in": "r²SCAN", "starting_structure": "a calculated one from the Alexandria database"}, "ground_state": {"method": "r²SCAN", "program": "our DFT code", "energy_above_hull_meV_per_atom": 0, "magnetic_order": "none"}, "notes_on_the_results": {"notes": ["Within 1.5 eV of the Fermi level the density of states, per eV and atom and averaged over about 0.1 eV, is highest (1.39) at the upper end of that range. Within 1.5 eV of the Fermi level it is lowest (0.028) at +0.55 eV."]}, "run_times": {"this_property": ["Our DFT code, r²SCAN single point with density of states (12 atoms, 243 k-points, 1,536-point k-mesh for the density of states): 19 s on 16 vCPUs (AMD EPYC)."]}}